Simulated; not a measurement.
{"formula": "CuCo2O4", "space_group": "Cm", "property": "Bader charges", "method": {"name": "r²SCAN+U (U = 3 eV on Cu and 2.3 eV on Co), with Bader's analysis of the density", "program": "our DFT code", "known_error": "In our tests on over 100 crystals, our DFT code's and VASP's mean charges of an element differed by 0.01 e in the median, and by about 0.3 e at most, in perchlorates, where our DFT code's match a calculation with all the electrons."}, "notes": ["Sites are numbered by element in the order of the structure's list, and are given only where an element's atoms differ by 0.05 e or more.", "A Bader charge is not an oxidation state: in a salt it's usually smaller, and in an alloy it also counts how the atoms share the space.", "Our own script averages the atoms' charges, and gives any maximum of the density on a bond between two like atoms of a non-metal or metalloid to those atoms.", "The remaining notes are on the crystal's structure and ground state.", "In our tests on ten oxides and oxychlorides of divalent Cu, the gap in r²SCAN with a U missed measured ones by 0.4 eV on average, and was from 1.0 too narrow to 0.4 too wide.", "r²SCAN+U can choose the wrong magnetic order, or give one to a crystal that really has none.", "Where Cu is beyond divalent, the gap and the moments can be false: r²SCAN with a U gave both to LaCuO₃, whose films are paramagnetic metals (Wang et al., arXiv:2504.07369, 2025).", "With a U, an order of the d orbitals can distort a crystal far more than it really does."], "structure": {"cell": {"a": 9.769, "b": 5.782, "c": 5.867, "beta": 126.47}, "sites": [["Cu", "2a", 0, 0, 0], ["Cu", "2a", 0.3644, 0, 0.1144], ["Co", "2a", 0.0012, 0, 0.4998], ["Co", "2a", 0.6266, 0, 0.8742], ["Co", "4b", 0.2509, 0.2507, 0.4989], ["O", "2a", 0.2469, 0, 0.7089], ["O", "2a", 0.2512, 0, 0.2884], ["O", "2a", 0.7532, 0, 0.7142], ["O", "2a", 0.7599, 0, 0.2898], ["O", "4b", 0.0077, 0.2201, 0.2652], ["O", "4b", 0.4916, 0.2788, 0.7327]], "relaxed_in": "r²SCAN+U (U = 3 eV on Cu and 2.3 eV on Co)", "starting_structure": "a calculated one from the Alexandria database"}, "values": {"mean_charges_e": {"Cu": 1.3, "Co": 1.49, "O": -1.07}, "charges_of_unlike_sites_e": {"Cu1": 1.4, "Cu2": 1.21, "Co1": 1.51, "Co2": 1.4, "Co3": 1.52}, "mean_basin_volumes_Å3": {"Cu": 9.1, "Co": 8.0, "O": 10.4}}, "ground_state": {"method": "r²SCAN+U", "program": "our DFT code", "energy_above_hull_meV_per_atom": 30, "magnetic_order": "antiferromagnetic"}, "notes_on_the_results": {"notes": ["The remaining notes are on the crystal's structure and ground state.", "The crystal's relaxation began in space group R3m with 14 atoms in the primitive cell, and didn't keep that symmetry.", "Another structure of this formula, one from the Materials Project in space group I4_1/amd, lies 28 meV per atom below the crystal."]}, "run_times": {"this_property": ["Our DFT code, r²SCAN+U single point with Bader charges (28 atoms, 192 k-points, spin-polarised): 6.2 min on 16 vCPUs (AMD EPYC)."]}}